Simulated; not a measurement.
{"step": "CH3CHC* → CH2CHC* + H*", "face": "Mo(110)", "about": "Part of a network of reactions for the thermal atomic layer deposition of Mo on itself. The slab was cut from the crystal at rev-vdW-DF2's lattice (a = 3.149 Å), and is 6.7 Å thick, with its lowest 50% of atoms held. In rev-vdW-DF2's tests of this slab with Cl, CO and an adatom, a finer k-mesh than the energies' moved an energy of adsorption by up to 0.03 eV (1.5%), a wider cell (where the site was the same) by 0.02 eV (0.8%), and more held layers by 0.02 eV (0.9%), where the percentages are of those energies' mean size. ", "method": "Plane-wave PAW DFT in our DFT code. rev-vdW-DF2 made the structures and vibrations, from starts that learned potentials proposed, and r²SCAN+rVV10, optB88-vdW and RPBE are single points on those structures. optB88-vdW is close kin to rev-vdW-DF2, so their agreement shows little, and RPBE has no dispersion, so it binds large fragments too weakly. A star marks what is adsorbed. Each fragment is alone in its cell on a clean face, where a film that grows is crowded and rough. Energies are electronic, with no zero-point energy unless they say so. The slab is Mo64, with its lowest 32 atoms held, in a cell of 1.12 nm² by 25 Å, with a dipole correction. Its k-mesh is 2×2 shifted for structures and 3×3 for energies, which are extrapolated from a Gaussian smearing of 0.2 eV. Each energy had a search for lower electronic states. rev-vdW-DF2's also tested for a magnet, and the other methods have spin only where it found one. Wavenumbers are with the slab held still, so by the reduced mass the stretch of a bond to one of its atoms is too low, by up to about half where that atom is much the lighter. Reactants and products are each at their lowest found, and apart, from runs that aren't among those timed here. Atoms count as bonded within 1.22 times the sum of their covalent radii plus 0.1 Å, and hollows of different stacking aren't told apart.", "search": "The learned potential PET-MAD began 18 scans and 40 guesses with the bonds half made, and refined the lowest, which it also tried at 24 other places. Another learned potential climbed from 32 copies of the lowest tops. DFT tried 3 of the lowest paths, and a lower one may exist. Moves between sites and conformers are taken to be faster than the step. One calculator jumped between all these structures, which is the likely cause of any warning on its trajectory's energy.", "known_errors": ["Against 15 barriers of small molecules on Ru, Rh, Ir and NiAl, derived from measurements (three are those of functionals that match molecular beams, one of them RPBE), the mean absolute error was 0.41 eV (46% of the mean size) in rev-vdW-DF2, 0.50 (55%) in r²SCAN+rVV10, 0.35 (39%) in optB88-vdW and 0.16 (18%) in RPBE. On average rev-vdW-DF2 put the 7 from the gas 0.56 eV (77%) too low, the 5 splittings on the surface 0.29 eV (31%) too low and the 3 recombinations 0.28 eV (22%) too high. In rev-vdW-DF2, 29 differences between them of over 0.2 eV (0.87 on average) were 58% off, and 86% had the right sign. So rev-vdW-DF2 missed our pass mark (0.2 eV and 25%, with differences under 50% off and 85% right in sign). RPBE met it. Trends between faces are barely tested. No measured case had a halogen, a precursor or a large ligand, or was on Mo or a silicide.", "A random 162 steps were searched again on PET-MAD alone, about three times as hard and from another seed. In rev-vdW-DF2 its top was over 0.1 eV lower (about 14% of a typical barrier) in 24, and that much higher in 11. Only 10 of the lower ones were converged saddles that lead to the products, and those were at most 0.5 eV lower.", "As a test of the program alone, VASP made r²SCAN+rVV10 single points on the same structures for 1099 steps of smaller fragments without spin. Its barriers differed from our DFT code's by a mean 0.004 eV (0.6% of their mean size), and by at most 0.03."], "outcome": "The top is a saddle that was converged on DFT's forces, with a negative curvature along its mode. DFT relaxations from its two sides gave the structures before and after it. Those could stop at 0.05 eV/Å, so either may be a shelf and no true minimum.", "top_above_the_reactants_eV": {"rev-vdW-DF2": 0.34, "r²SCAN+rVV10": 0.32, "optB88-vdW": 0.42, "RPBE": 0.49, "range": "0.17 eV, 43% of their mean size (0.10 eV without RPBE)"}, "reaction_energy_eV": {"rev-vdW-DF2": -0.57, "r²SCAN+rVV10": -0.63, "optB88-vdW": -0.5, "RPBE": -0.35, "range": "0.28 eV, 55% of their mean size (0.13 eV without RPBE)", "signs": "agree"}, "rates": {"about": "By transition-state theory, at kT/h over the highest in free energy of the top and the two sides, with no tunnelling, diffusion or count of equivalent paths. Where two fragments meet, a constant is per site, and is to be multiplied by both coverages. The adsorbate's atoms vibrate harmonically on a rigid slab, with imaginary modes and those under 50 cm⁻¹ raised to that, which understates the entropy of what is loosely bound.", "°C": [200, 300, 400], "forward": {"rev-vdW-DF2_zero_point_change_to_the_top_eV": -0.13, "rev-vdW-DF2_prefactor_over_the_top_at_300_°C_per_s": "3.4e+12", "log10_rate_constant_per_s": {"rev-vdW-DF2": [10.3, 10.7, 11.0], "r²SCAN+rVV10": [10.5, 10.9, 11.2], "optB88-vdW": [9.4, 10.0, 10.4], "RPBE": [8.7, 9.4, 9.9], "range": [1.8, 1.5, 1.3], "range_without_RPBE": [1.1, 0.9, 0.8]}}, "backward": {"rev-vdW-DF2_zero_point_change_to_the_top_eV": -0.01, "rev-vdW-DF2_prefactor_over_the_top_at_300_°C_per_s": "3.1e+13", "log10_rate_constant_per_s": {"rev-vdW-DF2": [3.9, 5.6, 6.9], "r²SCAN+rVV10": [3.4, 5.2, 6.5], "optB88-vdW": [3.7, 5.5, 6.8], "RPBE": [4.7, 6.3, 7.4], "range": [1.3, 1.1, 0.9], "range_without_RPBE": [0.5, 0.4, 0.4]}}}, "in_rev-vdW-DF2": {"apart": {"CH3CHC*": "C to 3 Mo; C to 2 Mo; H to 1 Mo", "CH2CHC*": "C to 3 Mo; C to 1 Mo; C to 2 Mo; H to 1 Mo", "H*": "H to 3 Mo"}, "along_the_path": {"before": {"eV_against_the_top_on_the_structures_mesh": -0.23, "parting_C4–H6_Å": 1.16, "bonded": "C to 4 Mo; C to 2 Mo; C to 1 Mo; H to 1 Mo"}, "top": {"eV_against_the_top_on_the_structures_mesh": 0.0, "parting_C4–H6_Å": 1.55, "bonded": "C to 4 Mo; C to 2 Mo; C to 1 Mo; H to 1 Mo"}, "after": {"eV_against_the_top_on_the_structures_mesh": -0.47, "parting_C4–H6_Å": 2.51, "bonded": "C to 4 Mo; C to 2 Mo; C to 1 Mo; H to 3 Mo"}}, "at_the_top": {"bonds_to_the_slab_Å": {"C1–Mo(s)": [2.06, 2.19, 2.3, 2.47], "C2–Mo(s)": [2.35, 2.47], "C4–Mo(s)": [2.35], "H6–Mo(s)": [1.82]}, "own_bonds_Å": {"C1–C2": 1.43, "C2–H3": 1.11, "C2–C4": 1.46, "C4–H5": 1.09, "C4–H7": 1.09}, "bader_charge_e": -1.22, "bader_charges_e": {"C1": -0.85, "C2": -0.21, "H3": 0.03, "C4": -0.13, "H5": 0.06, "H6": -0.17, "H7": 0.05}, "work_function_eV": {"clean": 4.84, "with_it": 4.41}, "d_band_centre_of_the_bonded_atoms_when_clean_eV": -0.21, "largest_move_of_a_slab_atom_Å": 0.23, "wavenumbers_cm-1": "935i 114 164 237 331 346 429 474 538 763 845 989 1059 1111 1174 1313 1397 1661 2832 3005 3085", "structure_Å": "C1 0.00 0.00 1.22; C2 0.35 -1.10 2.05; H3 -0.43 -1.81 2.41; C4 1.70 -1.34 2.54; H5 2.24 -0.45 2.88; H6 2.82 -1.86 1.60; H7 1.82 -2.20 3.21; Mo(s) 1.07 1.28 0.01; Mo(s) 1.76 -1.39 0.20; Mo(s) -1.68 1.08 0.09; Mo(s) -0.98 -1.55 0.02"}}, "run_times": ["a search for a fragment's poses with the learned potential PET-MAD (71 atoms): 197 s on 16 vCPUs (AMD EPYC).", "a search for a step's saddles with the learned potential PET-MAD (71 atoms): 352 s on 16 vCPUs (AMD EPYC).", "rev-vdW-DF2 search for a saddle and its ends in our DFT code, with the learned potential PET-MAD choosing the steps (71 atoms): 836 s on 16 vCPUs (AMD EPYC).", "rev-vdW-DF2 relaxation of a slab in our DFT code (64 atoms): 29 s on 16 vCPUs (AMD EPYC).", "rev-vdW-DF2 single point on a slab in our DFT code, with a search for lower electronic states, 3 runs (64 to 71 atoms): 20 to 308 s each on 16 vCPUs (AMD EPYC).", "r²SCAN+rVV10 single point on a slab in our DFT code, with a search for lower electronic states, 2 runs (64 to 71 atoms): 166 to 208 s each on 16 vCPUs (AMD EPYC).", "optB88-vdW single point on a slab in our DFT code, with a search for lower electronic states, 2 runs (64 to 71 atoms): 41 to 76 s each on 16 vCPUs (AMD EPYC).", "RPBE single point on a slab in our DFT code, with a search for lower electronic states, 2 runs (64 to 71 atoms): 45 to 58 s each on 16 vCPUs (AMD EPYC).", "searches for saddles and their ends with a learned potential, and not DFT (71 atoms): 18 s on one shared H100.", "rev-vdW-DF2 force constants of an adsorbate by finite differences in our DFT code, 2 runs (71 atoms): 340 to 440 s each on 16 vCPUs (AMD EPYC)."]}